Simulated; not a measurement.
{"formula": "LaZrSb2", "space_group": "R-3m", "property": "Bader charges", "method": {"name": "r²SCAN+rVV10, with Bader's analysis of the density", "program": "our DFT code", "known_error": "In our tests on over 100 crystals, our DFT code's and VASP's mean charges of an element differed by 0.01 e in the median, and by about 0.3 e at most, in perchlorates, where our DFT code's match a calculation with all the electrons."}, "notes": ["A Bader charge is not an oxidation state: in a salt it's usually smaller, and in an alloy it also counts how the atoms share the space.", "Our own script averages the atoms' charges, and gives any maximum of the density on a bond between two like atoms of a non-metal or metalloid to those atoms.", "Electrons between the atoms, as in an electride, count as an atom's unless the density has a maximum there.", "The values leave out spin–orbit coupling."], "structure": {"cell": {"a": 4.322, "c": 21.561}, "sites": [["La", "3a", 0, 0, 0], ["Zr", "3b", 0, 0, 0.5], ["Sb", "6c", 0, 0, 0.2404]], "relaxed_in": "r²SCAN+rVV10", "starting_structure": "a calculated one from the Alexandria database"}, "values": {"mean_charges_e": {"La": 1.49, "Zr": 1.54, "Sb": -1.51}, "mean_basin_volumes_Å3": {"La": 23.8, "Zr": 16.9, "Sb": 37.8}}, "ground_state": {"method": "r²SCAN+rVV10", "program": "our DFT code", "energy_above_hull_meV_per_atom": 57, "magnetic_order": "none"}, "run_times": {"this_property": ["Our DFT code, r²SCAN+rVV10 single point with Bader charges (4 atoms, 2,048 k-points): 26 s on 4 vCPUs (AMD EPYC)."]}}